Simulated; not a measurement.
{"formula": "BiOI", "space_group": "P4/nmm", "property": "the optical frequencies, with the atoms that move in each", "method": {"name": "lattice dynamics at Γ, starting from the crystal as relaxed in vdW-DF2", "program": "VASP 6.6.1", "run_in": "vdW-DF2", "as_run": ["VASP calculated the vibrations at Γ from displacements in vdW-DF2, for the relaxed crystal."], "in_general": "The harmonic frequencies at the zone centre of the primitive cell are calculated in the ground state's own method and magnetic order, for a metal or an insulator. They leave out the longitudinal shift, anharmonicity and the rest of the zone, so they can't show that a crystal is stable. Against 15 or more crystals' measurements, r²SCAN's and HSE06's highest frequency was typically 2 or 3% off, more if soft. Our DFT code gives the force constants, or VASP the forces on displaced atoms, from which our own scripts take them. The scripts impose the crystal's symmetry and the acoustic sum rule, and find the modes."}, "notes": ["VASP calculated the vibrations at Γ from displacements in vdW-DF2, for the relaxed crystal."], "structure": {"origin_choice": 2, "cell": {"a": 4.137, "c": 9.755}, "sites": [["Bi", "2c", 0.25, 0.25, 0.1286], ["O", "2a", 0.75, 0.25, 0], ["I", "2c", 0.25, 0.25, 0.671]], "relaxed_in": "vdW-DF2", "starting_structure": "a measured one from the Crystallography Open Database"}, "values": {"lowest_optical_vibration_at_Γ_in_cm⁻¹": 24, "highest_vibration_at_Γ_without_the_longitudinal_shift_in_cm⁻¹": 397}, "notes_on_the_results": {"notes": ["Optical vibrations at Γ in cm⁻¹, each with the element that has the largest share of its kinetic energy: 24 (×2, 61% I), 40 (×2, 69% I), 57 (×2, 69% Bi), 80 (93% I), 88 (64% I), 138 (93% Bi), 208 (×2, 95% O), 316 (100% O), 360 (×2, 100% O), 397 (95% O). In a polar crystal these are the transverse frequencies.", "Each element's frequency in cm⁻¹, if one of its atoms moved in every primitive cell, all in step, with the other atoms held, as a root mean square over sites and directions: Bi 79, O 314 and I 58. The root mean square of all the frequencies at Γ, with the three acoustic ones as zero, is 190 cm⁻¹."]}, "run_times": {"this_calculation": ["VASP, vdW-DF2 forces in one displaced cell for Γ phonons, 8 runs (6 atoms, 100 k-points): 30 to 98 s each on 16 vCPUs, summing to 8.7 min."]}}